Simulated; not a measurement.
{"formula": "Gd2Re2Si2B", "space_group": "C2/m", "property": "magnetic ground state among collinear orders", "method": {"name": "r²SCAN", "program": "dft", "known_error": "On compounds whose moments are Gd's in our tests, it told rightly whether a magnet has a net moment or is an antiferromagnet in 74 of 88, and gave a net moment to 14 of the 68 antiferromagnets. Its competing phases and elements may have used any of our builds. Put on one zero, their energies agreed within 0.13 meV per atom in nine of ten, but about one magnetic run in fifty ended in another state."}, "notes": ["The moments are spins alone, and a site's is that within a sphere whose radius is about 0.4 of its atom's shortest bond.", "The values with spin–orbit coupling rest on a further run, with no atom moved and the spins started along c. All the others leave it out.", "The polarisation is averaged over about 0.1 eV.", "r²SCAN can choose the wrong magnetic order in a metal."], "caution": "Some of these results are doubtful; see the notes after them.", "structure": {"cell": {"a": 10.847, "b": 4.056, "c": 6.993, "beta": 126.25}, "sites": [["Gd", "4i", 0.4227, 0, 0.6934], ["Re", "4i", 0.216, 0, 0.088], ["Si", "4i", 0.1386, 0, 0.6777], ["B", "2a", 0, 0, 0]], "relaxed_in": "r²SCAN", "starting_structure": "a calculated one, made by putting other elements into a structure from the Materials Project or the Crystallography Open Database and relaxing it with the learned potential PET-OMat"}, "values": {"magnetic_order": "ferromagnetic", "kind_of_order_is_decided_in_this_method": false, "net_moment_μB_per_formula_unit": 14.29, "magnetisation_T": 1.34, "site_moments_μB": {"Gd": 7.02, "Re": -0.04}, "spin_polarisation_at_fermi_level_percent": 9, "with_spin_orbit": {"sizes_of_spin_moments_μB": {"Gd": 7.0}, "net_spin_moment_μB_per_formula_unit": 14.23}, "without_it_on_the_same_k_points": {"sizes_of_spin_moments_μB": {"Gd": 7.03}, "net_spin_moment_μB_per_formula_unit": 14.33}, "list_of_orders": [{"order": "parallel spins", "energy_meV_per_magnetic_atom": 0}, {"order": "spins opposed in none of the Gd–Gd pairs at 3.56 Å, half at 3.67 Å and none at 3.94 Å", "energy_meV_per_magnetic_atom": 2.1}, {"order": "spins opposed in none of the Gd–Gd pairs at 3.56 Å, half at 3.67 Å and all at 3.94 Å", "energy_meV_per_magnetic_atom": 4.3}, {"order": "spins opposed in all of the Gd–Gd pairs at 3.56 Å, none at 3.67 Å and all at 3.94 Å", "energy_meV_per_magnetic_atom": 4.4}]}, "ground_state": {"method": "r²SCAN", "program": "dft", "energy_above_hull_meV_per_atom": 9}, "notes_on_the_results": {"notes": ["By their coarse meshes of k-points, the list's energies can be several meV off.", "The magnetic order is undecided, since the lowest states are too close to rank with confidence. One of them has opposed spins and no net moment, and the values are for another.", "This is the lowest state found from 13 collinear starts. The list's distances and energies, per Gd, are from rougher runs with fewer k-points, on the structure relaxed from parallel spins. With the two compared states relaxed and with the full k-points, the best other state lies 0.6 meV per Gd higher. The list leaves out further states, from +4.8 up."]}}